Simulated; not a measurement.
{"formula": "Ba6Mo3O14", "space_group": "P3", "property": "electronic permittivity and Born charges", "method": {"name": "HSE06 perturbation theory, with the ions held, on the structure from r²SCAN+U (U = 2.7 eV on Mo), in its magnetic order", "program": "dft", "known_error": "In our tests of HSE06 on 15 magnetic insulators, beside four in which it gave no value or didn't finish, the electronic permittivity was typically 6% from the measured one, and no crystal's mean error was much over 10%, except in two compounds of Eu, whose values were 20 and 51% too high, but no tested crystal had a moment on a 4d or 5d metal."}, "notes": ["The indices and the reflectance, at normal incidence, hold well below the gap and above the vibrations, and the polarisability is by Clausius and Mossotti's relation. A single permittivity is a mean over directions, and the single index and the reflectance follow from the mean electronic permittivity. The principal indices are listed lowest first, and the birefringence is their spread.", "Tensors have x along a and y in the plane of a and b, and a Born tensor is that of the atom at its site's listed position, with a row for each direction of the field. An element's sites are numbered in the structure's order.", "The structure's stability wasn't tested in HSE06.", "The remaining notes are on the crystal's structure and ground state.", "The gap in r²SCAN+U may be too narrow, but a U on Mo or W can also open a gap in a crystal that is really a metal.", "r²SCAN+U can choose the wrong magnetic order, or give one to a crystal that really has none."], "caution": "Some of these results are doubtful; see the notes after them.", "values": {"electronic_permittivity": 3.52, "refractive_index": 1.88, "principal_refractive_indices": [1.864, 1.881, 1.881], "birefringence": 0.017, "reflectance_below_the_gap": 0.093, "electronic_polarisability_Å3_per_formula_unit": 45.8, "electronic_permittivity_tensor": [[3.54, 0, 0], [0, 3.54, 0], [0, 0, 3.47]], "born_charges_e": [{"site": "Ba1", "mean": 2.65, "tensor": [[3.17, 0.49, -0.25], [0.39, 2.15, -0.32], [-0.31, -0.19, 2.61]]}, {"site": "Ba2", "mean": 2.65, "tensor": [[3.18, 0.47, -0.08], [0.36, 2.17, 0.2], [-0.35, -0.03, 2.6]]}, {"site": "Mo1", "mean": 4.0, "tensor": [[3.92, -0.19, 0], [0.19, 3.92, 0], [0, 0, 4.16]]}, {"site": "Mo2", "mean": 4.1, "tensor": [[4.07, -0.19, 0], [0.19, 4.07, 0], [0, 0, 4.18]]}, {"site": "Mo3", "mean": 3.46, "tensor": [[3.44, -0.01, 0], [0.01, 3.44, 0], [0, 0, 3.5]]}, {"site": "O1", "mean": -1.77, "tensor": [[-1.06, -0.05, 0], [0.05, -1.06, 0], [0, 0, -3.19]]}, {"site": "O2", "mean": -1.72, "tensor": [[-1.05, -0.05, 0], [0.05, -1.05, 0], [0, 0, -3.06]]}, {"site": "O3", "mean": -1.72, "tensor": [[-1.49, 0.65, 0.12], [0.48, -2.57, -0.62], [0.08, -0.56, -1.1]]}, {"site": "O4", "mean": -1.81, "tensor": [[-2.9, 0.22, 0.65], [0.07, -1.34, -0.22], [0.53, -0.23, -1.19]]}, {"site": "O5", "mean": -2.23, "tensor": [[-2.3, -0.21, -0.55], [-0.12, -2.0, -0.16], [-0.79, -0.23, -2.39]]}, {"site": "O6", "mean": -2.23, "tensor": [[-1.95, -0.12, 0.12], [0, -2.34, 0.56], [0.16, 0.8, -2.39]]}]}, "structure": {"cell": {"a": 9.783, "c": 5.071}, "sites": [["Ba", "3d", 0.0044, 0.4312, 0], ["Ba", "3d", 0.3286, 0.2317, 0.5405], ["Mo", "1a", 0, 0, 0.0934], ["Mo", "1b", "1/3", "2/3", 0.5609], ["Mo", "1c", "2/3", "1/3", 0.2677], ["O", "1a", 0, 0, 0.7437], ["O", "1b", "1/3", "2/3", 0.212], ["O", "3d", 0.0597, 0.1917, 0.213], ["O", "3d", 0.2009, 0.7247, 0.685], ["O", "3d", 0.4618, 0.2741, 0.0516], ["O", "3d", 0.523, 0.1281, 0.4831]], "relaxed_in": "r²SCAN+U (U = 2.7 eV on Mo)", "starting_structure": "a calculated one from the Alexandria database"}, "ground_state": {"method": "r²SCAN+U", "program": "dft", "energy_above_hull_meV_per_atom": 94, "magnetic_order": "antiferromagnetic", "kind_of_order_is_decided_in_this_method": false}, "notes_on_the_results": {"notes": ["Where the gap without exact exchange is narrow or closed, as it is here, HSE06's electronic permittivity can be far off.", "The remaining notes are on the crystal's structure and ground state.", "Started from a learned potential's guess instead, DFT relaxes the crystal into another form, with space group P1 and 18.38 Å³ per atom, which is 5 meV per atom lower."]}, "run_times": {"this_property": ["HSE06 single point (46 atoms, 12 k-points, spin-polarised): 20 min on 16 vCPUs (AMD EPYC).", "HSE06 DFPT permittivity and Born charges with their ground state (46 atoms, 12 k-points, spin-polarised): 6.5 h on 32 vCPUs (AMD EPYC).", "Together these used 214 vCPU-hours."]}}